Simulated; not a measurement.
{"formula": "CaIrSn2", "space_group": "Cmcm", "property": "vacancy", "of": {"defect": "Ca vacancy", "charge": 0}, "method": {"name": "r²SCAN supercell, relaxed in a fixed cell", "program": "dft", "known_error": "In 25 pure metals the vacancy's energy was 0.3 eV from the measured one on average and up to 1.1 eV off; no alloy or metallic compound was checked, and of magnetic compounds only two oxides, whose O vacancies were 0.3 and 0.9 eV too high."}, "notes": ["It is in a supercell of 48 atoms that repeats every 10.9 Å.", "In the compound the chemical potential of Ca is at most its element's, and wherever it is lower, the vacancy costs less by as much.", "The values leave out spin–orbit coupling."], "values": {"formation_energy_with_its_atom_put_in_its_element_eV": 2.7, "the_same_with_no_atom_moved_eV": 2.92, "element_as": "fcc Ca (space group Fm-3m)", "change_of_net_moment_muB": 0.0}, "structure": {"cell": {"a": 4.328, "b": 10.851, "c": 7.579}, "sites": [["Ca", "4c", 0, 0.0676, 0.25], ["Ir", "4c", 0, 0.7884, 0.25], ["Sn", "8f", 0, 0.3549, 0.0469]], "relaxed_in": "r²SCAN", "starting_structure": "a calculated one from the Materials Project"}, "ground_state": {"method": "r²SCAN", "program": "dft", "energy_above_hull_meV_per_atom": 0, "magnetic_order": "none"}, "notes_on_the_results": {"notes": ["Relaxing moves the nearest atoms: 3 Ir by 0.05 Å outwards; 10 Sn by 0.07 Å inwards on average.", "A learned potential (PET-OMat) gave DFT its first guess, and found no other low minimum by pushing the atoms around this vacancy."]}, "run_times": {"this_property": ["The learned potential PET-OMat, relaxations of a supercell with a vacancy (47 atoms, 1 defect position): 22 s on 16 vCPUs (Intel Xeon).", "r²SCAN relaxation in a fixed cell, 2 runs (16 k-points): 49 s (47 atoms, 5 steps) and 49 s (48 atoms, 4 steps) on 16 vCPUs (Intel Xeon).", "r²SCAN single point, 4 runs (47 atoms): from 40 s (16 k-points) to 3.3 min (144 k-points) on 16 vCPUs (Intel Xeon), summing to 6.2 min.", "r²SCAN single point, 2 runs (8 atoms): 5 s (96 k-points) and 38 s (864 k-points) on 4 vCPUs.", "Together these used 2.2 vCPU-hours.", "Its runs, timed or not, include those on the perfect crystal, but not any shared ones behind its element's energy."]}}